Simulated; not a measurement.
{"formula": "ScTiAu6", "space_group": "Pmm2", "property": "relaxed structure and formation energy", "method": {"name": "r²SCAN", "program": "our DFT code", "known_error": "On alloys and other crystals with few anions or none in our tests, it missed measured formation enthalpies by 0.05 eV per atom and volumes by 1.5% on average. Its competing phases and elements may have used any of our builds. Put on one zero, their energies agreed within 0.13 meV per atom in nine of ten, but about one magnetic run in fifty ended in another state."}, "notes": ["A learned potential took the relaxation's first steps, and DFT finished it. No distortion of lower symmetry was looked for, except any that an order of spins or orbitals brings, so the crystal may be unstable against one.", "The values with spin–orbit coupling rest on a further run, with no atom moved and the spins started along c. All the others leave it out. In our tests on six compounds, our DFT code and VASP differed by 0.01 eV per atom on average in the coupling's effect on the formation energy.", "The hull is built from a list of measured and predicted phases of these elements, in the same method. Most of those were relaxed by a learned potential and then loosely by DFT, which in a few left the potential's cell as it was.", "In our tests the cohesive energies of 22 transition metals missed by 0.4 eV per atom on average, and a compound carries its elements' errors in proportion.", "The states at the Fermi level are averaged over about 0.1 eV.", "A label such as Au1 counts that element's sites, in the structure's order.", "The formation energy is relative to hcp Sc (ferromagnetic in r²SCAN, unlike the real metal; the moments lower that metal by about 40 meV per Sc atom), ω-Ti (lower in r²SCAN than its usual form) and fcc Au.", "Our list of phases has no other structure of this formula, so none was compared.", "r²SCAN can give a metal moments that are too large, or that the real one lacks, and can choose the wrong order."], "caution": "Some of these results are doubtful; see the notes after them.", "values": {"formation_energy_eV_per_atom": -0.521, "energy_above_hull_meV_per_atom": 27, "cohesive_energy_eV_per_atom": 4.18, "band_gap_eV": 0.0, "states_at_fermi_level_per_eV_per_atom": 0.34, "unenhanced_sommerfeld_coefficient_mJ_per_K2_per_mol_of_atoms": 0.8, "density_g_per_cm3": 15.19, "volume_Å3_per_atom": 17.41, "magnetic_order": "ferromagnetic", "kind_of_order_is_decided_in_this_method": false, "net_moment_μB_per_formula_unit": 0.59, "formation_energy_with_spin_orbit_eV_per_atom": -0.544, "band_gap_with_spin_orbit_eV": 0.0, "states_at_fermi_level_with_spin_orbit_per_eV_per_atom": 0.35, "dimensions_of_bonding": 3, "is_polar": true, "nearest_neighbours_Å": {"Au–Au": 2.8, "Ti–Au": 2.82, "Sc–Au": 2.86}, "neighbours": {"Sc": "12 Au at 2.86 to 2.96 Å [anticuboctahedron]", "Ti": "12 Au at 2.82 to 2.94 Å [anticuboctahedron]", "Au1": "8 Au (2 at 2.80, 2 at 2.92 and 4 at 2.95 Å), 2 Ti at 2.82 Å and 2 Sc at 2.93 Å [anticuboctahedron]", "Au2": "2 Sc at 2.86 Å, 8 Au (2 at 2.87, 2 at 2.91 and 4 at 2.97 Å) and 2 Ti at 2.93 Å [anticuboctahedron]", "Au3": "8 Au at 2.80 to 3.00 Å, 2 Sc at 2.88 and 2.91 Å and 2 Ti at 2.94 Å [anticuboctahedron]", "Au4": "2 Ti at 2.83 and 2.90 Å, 8 Au at 2.87 to 2.99 Å and 2 Sc at 2.96 Å [anticuboctahedron]"}, "lowest_mixture_of_other_formulas": [{"formula": "ScAu4", "space_group": "I4/m", "share_of_atoms": 0.625, "formation_energy_eV_per_atom": -0.582, "structure_is_from": "the Materials Project"}, {"formula": "TiAu2", "space_group": "Cmcm", "share_of_atoms": 0.375, "formation_energy_eV_per_atom": -0.489, "structure_is_from": "our own calculations"}], "energy_above_that_mixture_meV_per_atom": 27}, "structure": {"cell": {"a": 4.798, "b": 5.866, "c": 4.949}, "sites": [["Sc", "1a", 0, 0, 0], ["Ti", "1d", 0.5, 0.5, 0.3109], ["Au", "1b", 0, 0.5, 0.0097], ["Au", "1c", 0.5, 0, 0.3155], ["Au", "2g", 0, 0.2554, 0.496], ["Au", "2h", 0.5, 0.255, 0.8195]], "relaxed_in": "r²SCAN", "before_relaxation": {"source": "a calculated one from the Open Quantum Materials Database", "space_group": "Pmm2", "cell": {"a": 4.813, "b": 5.951, "c": 4.953}, "sites": [["Sc", "1a", 0, 0, 0], ["Ti", "1d", 0.5, 0.5, 0.3146], ["Au", "1b", 0, 0.5, 0.009], ["Au", "1c", 0.5, 0, 0.3208], ["Au", "2g", 0, 0.256, 0.4955], ["Au", "2h", 0.5, 0.2556, 0.8241]]}}, "notes_on_the_results": {"notes": ["The magnetic order is undecided, since the lowest states are too close to rank with confidence."]}, "run_times": {"relaxation_and_ground_state": ["The learned potential PET-MAD, first guess at the structure, which DFT may not use (8 atoms): 13 s on 4 vCPUs (Intel Xeon).", "Our DFT code, r²SCAN single point, 7 runs (8 atoms): from 14 s (72 k-points, spin-polarised) to 38 s (384 k-points, spin-polarised, light settings) on 4 vCPUs (AMD EPYC), summing to 3.3 min.", "Our DFT code, r²SCAN single point, 8 runs (spin-polarised): from 17 s (8 atoms, 640 k-points) to 50 s (32 atoms, 80 k-points, light settings) on 16 vCPUs (AMD EPYC), summing to 4.0 min.", "Our DFT code, r²SCAN relaxation, 3 runs (spin-polarised): from 19 s (8 atoms, 256 k-points, 5 steps) to 69 s (16 atoms, 320 k-points, 4 steps) on 16 vCPUs (AMD EPYC), summing to 1.9 min.", "Our DFT code, r²SCAN single point, 3 runs (16 atoms, spin-polarised, light settings): from 48 s to 95 s (both of those: 168 k-points) on 16 vCPUs (AMD EPYC), summing to 3.4 min.", "Our DFT code, r²SCAN single point with band energies (8 atoms, 640 k-points, bands at 270 k-points, spin-polarised): 38 s on 16 vCPUs (AMD EPYC).", "Our DFT code, r²SCAN single point with density of states (8 atoms, 180 k-points, 1,440-point k-mesh for the density of states, spin-polarised): 24 s on 16 vCPUs (AMD EPYC).", "Our DFT code, r²SCAN+SOC single point with density of states (8 atoms, 180 k-points, 1,440-point k-mesh for the density of states): 55 s on 16 vCPUs (AMD EPYC).", "Together these used 3.2 vCPU-hours."]}}